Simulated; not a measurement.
{"formula": "PdTi2S4", "space_group": "Fd-3m", "property": "optical response and colour of a metal", "method": {"name": "r²SCAN", "program": "dft", "known_error": "In our tests on 21 metals, its reflectance near 633 nm missed the measured one by 4 percentage points in the median, but by 19 to 28 in copper, TiN and AuAl₂, and in an earlier test by 38 in VN."}, "notes": ["The spectrum is that of independent particles, without local fields or spin–orbit coupling. The free electrons' damping isn't calculated, but taken as 0.1 eV. The transitions between bands are smeared by 0.1 eV, and their lifetimes, which would smooth peaks and dips, are left out.", "A reflectance is a flat surface's at normal incidence, and the colour is that of its mirror reflection in daylight. They and ε are means over polarisations. The film is free-standing and has that mean ε, and the sunlight is AM1.5G. The sphere is far smaller than the wavelength, and a value for a range is a mean over photon energy. The dip is the lowest clear local minimum from 390 to 750 nm, and its place is only rough."], "caution": "Some of these results are doubtful; see the notes after them.", "structure": {"origin_choice": 2, "cell": {"a": 10.109}, "sites": [["Pd", "8a", 0.125, 0.125, 0.125], ["Ti", "16d", 0.5, 0.5, 0.5], ["S", "32e", 0.2582, 0.2582, 0.2582]], "relaxed_in": "r²SCAN", "starting_structure": "a calculated one from the Alexandria database"}, "values": {"unscreened_plasma_energy_of_free_electrons_eV": null, "lowest_plasmon_eV": null, "interband_onset_eV": null, "reflectance_percent": {"450 nm": 35, "550 nm": 45, "633 nm": 55, "650 nm": 55}, "permittivity_at_633_nm": {"ε1": -2.4, "ε2": 19}, "dip_in_reflectance": {"wavelength_nm": 410, "reflectance_percent": 26}, "interband_ε2": {"0.5 eV": 41, "0.75 eV": 20, "1 eV": 25, "1.25 eV": 19, "1.5 eV": 16, "2 eV": 18, "3 eV": 5.5, "5 eV": 5.3}, "plasmonic_quality_−ε1/ε2_at_633_nm": 0.13, "colour_CIELAB": {"L*": 74, "a*": 5, "b*": 15, "C*": 16}, "sunlight_absorbed_by_an_opaque_piece_percent": 53, "daylight_through_a_10_nm_film_percent": 38, "absorption_of_a_small_sphere_in_water_um2_per_um3": {"400 to 700 nm": 23, "700 to 1350 nm": 5.5}, "mean_interband_ε2_from_800_to_2500_nm": 22}, "ground_state": {"method": "r²SCAN", "program": "dft", "energy_above_hull_meV_per_atom": 28, "magnetic_order": "none"}, "notes_on_the_results": {"notes": ["In this method it is a semimetal, whose few free carriers depend on how the Fermi level is smeared. Their plasma energy comes out about 1.3 eV, which is too rough to count as a value, and the plasmon gets none either.", "Up to 8 eV, the mean ε₂ of the transitions between bands has local peaks of 22 at 1.8 eV and 8.6 at 4.6 eV. It is already over 1 at 0.3 eV, the lowest energy that is looked at, so no onset is given.", "Between 0.5 and 5 eV, a small sphere of it in water absorbs with its most prominent peak at 4.88 eV, where its cross-section for each volume is 65 μm² per μm³ and ε is 0.07 + 5.8i. The sphere's plasmon needs ε₁ near −3.5 and a small ε₂.", "The remaining notes are on the crystal's structure and ground state.", "Another structure of this formula, one built by analogy with a form of NiTi₂S₄, in space group C2/m, lies 21 meV per atom below the crystal."]}, "run_times": {"this_property": ["r²SCAN single point with independent-particle optics (14 atoms, 6×6×6 k-mesh, 173 bands, k·p interpolation between the k-points): 45 s on 4 vCPUs (AMD EPYC)."]}}